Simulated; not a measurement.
{"formula": "KBa2IO6", "space_group": "R-3", "property": "spin–orbit splittings at the band edges", "method": {"name": "r²SCAN with spin–orbit coupling", "program": "dft", "known_error": "In our tests on 11 semiconductors with no atom heavier than tellurium, r²SCAN's split-off energies were typically 5% under the measured ones (in Carrier and Wei, arXiv:cond-mat/0403409), while its gaps are usually too narrow, and its spin splittings have had only one test against measurement (Sakano et al., arXiv:1205.3005)."}, "notes": ["The bands, and so the gap, were made self-consistent with spin–orbit coupling, with no atom moved.", "The crystal has an inversion, which with time reversal keeps every level twofold, so no band's spins are split.", "Coordinates of k are in the reciprocal axes of the conventional cell.", "The remaining notes are on the crystal's structure and ground state.", "The gap in r²SCAN is typically 20 to 30% too narrow, by our tests."], "structure": {"cell": {"a": 6.212, "c": 14.614}, "sites": [["K", "3a", 0, 0, 0], ["Ba", "6c", 0, 0, 0.2525], ["I", "3b", 0, 0, 0.5], ["O", "18f", 0.0568, 0.4647, 0.2411]], "relaxed_in": "r²SCAN", "starting_structure": "a guess, made by putting other elements into another crystal's structure, and relaxing or resizing it with learned potentials"}, "values": {"r²SCAN_gap_without_the_coupling_eV": 3.71, "r²SCAN_gap_with_the_coupling_eV": 3.72, "valence_top_at": "zone-boundary point k = (0.5, 0, 0.5)", "conduction_bottom_at": "Γ", "valence_spin_splitting_meV": 0, "valence_spin_splitting_coefficient_α_eV_Å": 0, "conduction_spin_splitting_meV": 0, "conduction_spin_splitting_coefficient_α_eV_Å": 0}, "ground_state": {"method": "r²SCAN", "program": "dft", "energy_above_hull_meV_per_atom": 0, "magnetic_order": "none"}, "notes_on_the_results": {"notes": ["Without the coupling, neither edge is a threefold level that lies clear of the other bands, so no split-off energy is given."]}, "run_times": {"this_property": ["r²SCAN+SOC single point with band energies (10 atoms, 4×4×4 k-mesh, with a search for the band edges over many further k-points): 5 s on 16 vCPUs (AMD EPYC)."]}}